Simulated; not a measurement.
{"series": "decomposition of an adsorbed fragment, as the reaction changes (crystal: Si; face: (001)-2×1; cover of the other sites: none; top layers: with its top layer of Ge; bridging neighbouring atoms of two dimers in one row (Ge and Ge))", "what_changes": "the reaction", "about": "These values are gathered from the members' own records, and the series may have further members that aren't given here. A pair of members is compared in the methods that have both. The methods disagree on it if two put it in opposite orders, each by more than any stated margin, and it's otherwise too close to tell if one is within that margin. Signs are counted likewise. A percentage is null where the mean size is within the margin. Agreement between methods doesn't show that they're right.", "quantities": [{"quantity": "the barrier from the lowest earlier minimum on the surface to the saddle, in eV", "methods_and_checks": ["Plane-wave PAW DFT on slabs in VASP 6.6.1, with no zero-point terms. A learned potential proposed the structures, r²SCAN+rVV10 converged them, and any other method is a single point on those. This sort of step missed our check against measurements. Against a barrier that we estimated from the measured lifetime of SiH₃ on Si(001) and an assumed prefactor, with zero-point terms added and the lowest of our mechanisms, r²SCAN+rVV10 was 0.34 eV too low (36% of its size). On the same structures the error was 0.34 eV (37%) in HSE06-D3(BJ), 0.53 eV (56%) in rev-vdW-DF2, 0.40 eV (43%) in RPBE. These checks, and any counts of repeated searches, are from calculations in our DFT code, another code. On our DFT code's structures for 81 cases, VASP's barriers and energies differed from that code's by a mean 0.016 eV in r²SCAN+rVV10 (1.4% of their mean size), by 0.009 eV or less in HSE06-D3(BJ) and RPBE (under 1%), and by 0.031 eV in rev-vdW-DF2 (3%). In the 38 quickest of 64 cases that were repeated whole, r²SCAN+rVV10's values differed by a median 0.013 eV (1%). But three of those searches ended with another path or site, and had values up to fourfold, or 1.5 eV, apart. RPBE has no dispersion term, so can put a state that dispersion binds, as it does a large adsorbed molecule, far too high. The methods' agreement is therefore also counted without it."], "members": [{"member": "AsH* → As* + H*", "r²SCAN+rVV10": 0.95, "HSE06-D3(BJ)": 1.11, "rev-vdW-DF2": 0.94, "RPBE": 1.02}, {"member": "CH₂* → CH* + H*", "note": "Its own record lists a doubt.", "r²SCAN+rVV10": 2.51, "HSE06-D3(BJ)": 2.71, "rev-vdW-DF2": 2.36, "RPBE": 2.41}, {"member": "GaCH₃* → Ga* + CH₃*", "note": "Its value was withheld."}, {"member": "SbH* → Sb* + H*", "note": "Its own record lists a doubt.", "r²SCAN+rVV10": 0.68, "HSE06-D3(BJ)": 0.78, "rev-vdW-DF2": 0.46, "RPBE": 0.54}, {"member": "SnH₂* → SnH* + H*", "r²SCAN+rVV10": 0.53, "HSE06-D3(BJ)": 0.6, "rev-vdW-DF2": 0.47, "RPBE": 0.53}], "agreement": {"margin": 0.03, "all methods but RPBE": {"on_each_member's_sign": {"agree": 4, "disagree": 0}, "on_each_pair's_order": {"agree": 5, "disagree": 0, "too_close_to_tell": 1}}, "all methods": {"on_each_member's_sign": {"agree": 4, "disagree": 0}, "on_each_pair's_order": {"agree": 5, "disagree": 0, "too_close_to_tell": 1}}, "HSE06-D3(BJ) against r²SCAN+rVV10": {"on_each_member's_sign": {"agree": 4, "disagree": 0}, "on_each_pair's_order": {"agree": 6, "disagree": 0}, "mean_difference": 0.133, "mean_absolute_difference_as_percent_of_the_mean_size": 11.3, "mean_absolute_difference_in_changes_between_members_as_percent_of_their_mean_size": 7.2}, "rev-vdW-DF2 against r²SCAN+rVV10": {"on_each_member's_sign": {"agree": 4, "disagree": 0}, "on_each_pair's_order": {"agree": 5, "disagree": 0, "too_close_to_tell": 1}, "mean_difference": -0.11, "mean_absolute_difference_as_percent_of_the_mean_size": 9.4, "mean_absolute_difference_in_changes_between_members_as_percent_of_their_mean_size": 11.6}, "RPBE against r²SCAN+rVV10": {"on_each_member's_sign": {"agree": 4, "disagree": 0}, "on_each_pair's_order": {"agree": 5, "disagree": 0, "too_close_to_tell": 1}, "mean_difference": -0.0425, "mean_absolute_difference_as_percent_of_the_mean_size": 6.6, "mean_absolute_difference_in_changes_between_members_as_percent_of_their_mean_size": 11.8}}}, {"quantity": "the largest rise on the whole way from the reactants to the products, any desorption included, in eV", "methods_and_checks": ["Plane-wave PAW DFT on slabs in VASP 6.6.1, with no zero-point terms. A learned potential proposed the structures, r²SCAN+rVV10 converged them, and any other method is a single point on those. This sort of step missed our check against measurements. Against a barrier that we estimated from the measured lifetime of SiH₃ on Si(001) and an assumed prefactor, with zero-point terms added and the lowest of our mechanisms, r²SCAN+rVV10 was 0.34 eV too low (36% of its size). On the same structures the error was 0.34 eV (37%) in HSE06-D3(BJ), 0.53 eV (56%) in rev-vdW-DF2, 0.40 eV (43%) in RPBE. These checks, and any counts of repeated searches, are from calculations in our DFT code, another code. On our DFT code's structures for 81 cases, VASP's barriers and energies differed from that code's by a mean 0.016 eV in r²SCAN+rVV10 (1.4% of their mean size), by 0.009 eV or less in HSE06-D3(BJ) and RPBE (under 1%), and by 0.031 eV in rev-vdW-DF2 (3%). In the 38 quickest of 64 cases that were repeated whole, r²SCAN+rVV10's values differed by a median 0.013 eV (1%). But three of those searches ended with another path or site, and had values up to fourfold, or 1.5 eV, apart. RPBE has no dispersion term, so can put a state that dispersion binds, as it does a large adsorbed molecule, far too high. The methods' agreement is therefore also counted without it."], "members": [{"member": "AsH* → As* + H*", "r²SCAN+rVV10": 0.95, "HSE06-D3(BJ)": 1.11, "rev-vdW-DF2": 0.94, "RPBE": 1.02}, {"member": "CH₂* → CH* + H*", "note": "Its own record lists a doubt.", "r²SCAN+rVV10": 2.51, "HSE06-D3(BJ)": 2.71, "rev-vdW-DF2": 2.36, "RPBE": 2.41}, {"member": "GaCH₃* → Ga* + CH₃*", "note": "Its value was withheld."}, {"member": "SbH* → Sb* + H*", "note": "Its own record lists a doubt.", "r²SCAN+rVV10": 0.68, "HSE06-D3(BJ)": 0.78, "rev-vdW-DF2": 0.46, "RPBE": 0.54}, {"member": "SnH₂* → SnH* + H*", "r²SCAN+rVV10": 0.53, "HSE06-D3(BJ)": 0.6, "rev-vdW-DF2": 0.47, "RPBE": 0.53}], "agreement": {"margin": 0.03, "all methods but RPBE": {"on_each_member's_sign": {"agree": 4, "disagree": 0}, "on_each_pair's_order": {"agree": 5, "disagree": 0, "too_close_to_tell": 1}}, "all methods": {"on_each_member's_sign": {"agree": 4, "disagree": 0}, "on_each_pair's_order": {"agree": 5, "disagree": 0, "too_close_to_tell": 1}}, "HSE06-D3(BJ) against r²SCAN+rVV10": {"on_each_member's_sign": {"agree": 4, "disagree": 0}, "on_each_pair's_order": {"agree": 6, "disagree": 0}, "mean_difference": 0.133, "mean_absolute_difference_as_percent_of_the_mean_size": 11.3, "mean_absolute_difference_in_changes_between_members_as_percent_of_their_mean_size": 7.2}, "rev-vdW-DF2 against r²SCAN+rVV10": {"on_each_member's_sign": {"agree": 4, "disagree": 0}, "on_each_pair's_order": {"agree": 5, "disagree": 0, "too_close_to_tell": 1}, "mean_difference": -0.11, "mean_absolute_difference_as_percent_of_the_mean_size": 9.4, "mean_absolute_difference_in_changes_between_members_as_percent_of_their_mean_size": 11.6}, "RPBE against r²SCAN+rVV10": {"on_each_member's_sign": {"agree": 4, "disagree": 0}, "on_each_pair's_order": {"agree": 5, "disagree": 0, "too_close_to_tell": 1}, "mean_difference": -0.0425, "mean_absolute_difference_as_percent_of_the_mean_size": 6.6, "mean_absolute_difference_in_changes_between_members_as_percent_of_their_mean_size": 11.8}}}, {"quantity": "the reaction energy, in eV", "methods_and_checks": ["Plane-wave PAW DFT on slabs in VASP 6.6.1, with no zero-point terms. A learned potential proposed the structures, r²SCAN+rVV10 converged them, and any other method is a single point on those. This sort of step missed our check against measurements. Against a barrier that we estimated from the measured lifetime of SiH₃ on Si(001) and an assumed prefactor, with zero-point terms added and the lowest of our mechanisms, r²SCAN+rVV10 was 0.34 eV too low (36% of its size). On the same structures the error was 0.34 eV (37%) in HSE06-D3(BJ), 0.53 eV (56%) in rev-vdW-DF2, 0.40 eV (43%) in RPBE. These checks, and any counts of repeated searches, are from calculations in our DFT code, another code. On our DFT code's structures for 81 cases, VASP's barriers and energies differed from that code's by a mean 0.016 eV in r²SCAN+rVV10 (1.4% of their mean size), by 0.009 eV or less in HSE06-D3(BJ) and RPBE (under 1%), and by 0.031 eV in rev-vdW-DF2 (3%). In the 38 quickest of 64 cases that were repeated whole, r²SCAN+rVV10's values differed by a median 0.013 eV (1%). But three of those searches ended with another path or site, and had values up to fourfold, or 1.5 eV, apart. RPBE has no dispersion term, so can put a state that dispersion binds, as it does a large adsorbed molecule, far too high. The methods' agreement is therefore also counted without it."], "members": [{"member": "AsH* → As* + H*", "r²SCAN+rVV10": -0.84, "HSE06-D3(BJ)": -0.82, "rev-vdW-DF2": -0.72, "RPBE": -0.65}, {"member": "CH₂* → CH* + H*", "note": "Its own record lists a doubt.", "r²SCAN+rVV10": 0.3, "HSE06-D3(BJ)": 0.44, "rev-vdW-DF2": 0.29, "RPBE": 0.28}, {"member": "GaCH₃* → Ga* + CH₃*", "note": "Its own record lists a doubt.", "r²SCAN+rVV10": -0.67, "HSE06-D3(BJ)": -0.69, "rev-vdW-DF2": -0.71, "RPBE": -0.66}, {"member": "SbH* → Sb* + H*", "note": "Its own record lists a doubt.", "r²SCAN+rVV10": -0.84, "HSE06-D3(BJ)": -0.89, "rev-vdW-DF2": -0.95, "RPBE": -0.87}, {"member": "SnH₂* → SnH* + H*", "r²SCAN+rVV10": -0.75, "HSE06-D3(BJ)": -0.72, "rev-vdW-DF2": -0.74, "RPBE": -0.59}], "agreement": {"margin": 0.03, "all methods but RPBE": {"on_each_member's_sign": {"agree": 5, "disagree": 0}, "on_each_pair's_order": {"agree": 6, "disagree": 0, "too_close_to_tell": 4}}, "all methods": {"on_each_member's_sign": {"agree": 5, "disagree": 0}, "on_each_pair's_order": {"agree": 6, "disagree": 1, "too_close_to_tell": 3}}, "HSE06-D3(BJ) against r²SCAN+rVV10": {"on_each_member's_sign": {"agree": 5, "disagree": 0}, "on_each_pair's_order": {"agree": 8, "disagree": 0, "too_close_to_tell": 2}, "mean_difference": 0.024, "mean_absolute_difference_as_percent_of_the_mean_size": 7.6, "mean_absolute_difference_in_changes_between_members_as_percent_of_their_mean_size": 17.6}, "rev-vdW-DF2 against r²SCAN+rVV10": {"on_each_member's_sign": {"agree": 5, "disagree": 0}, "on_each_pair's_order": {"agree": 6, "disagree": 0, "too_close_to_tell": 4}, "mean_difference": -0.006, "mean_absolute_difference_as_percent_of_the_mean_size": 8.5, "mean_absolute_difference_in_changes_between_members_as_percent_of_their_mean_size": 20.8}, "RPBE against r²SCAN+rVV10": {"on_each_member's_sign": {"agree": 5, "disagree": 0}, "on_each_pair's_order": {"agree": 7, "disagree": 1, "too_close_to_tell": 2}, "mean_difference": 0.062, "mean_absolute_difference_as_percent_of_the_mean_size": 12.1, "mean_absolute_difference_in_changes_between_members_as_percent_of_their_mean_size": 25.3}}}]}